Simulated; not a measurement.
{"formula": "Sc6MgNi5", "space_group": "Cmmm", "property": "plasma frequency and Fermi velocity", "method": {"name": "r²SCAN", "program": "The DFT code and BoltzTraP2 26.3.1", "known_error": "In our tests on 28 metals, its plasma frequencies missed the measured ones by 13% in the median and were mostly too high, most of all in the magnets Fe and FeSn, at 1.7 and 2.6 times the measured."}, "notes": ["BoltzTraP2 interpolated the bands from 1222 irreducible k-points. The sums over the Fermi surface are at 300 K, without spin–orbit coupling. The plasma frequency is Drude's, unscreened. All electrons are taken to have one mean free path λ, which isn't calculated. Correlations that make electrons heavier are left out."], "values": {"plasma_frequency_eV": 4.43, "rms_fermi_velocity_1e5_m_per_s": 4.35, "resistivity_times_mean_free_path_1e-16_ohm_m2": 11.3, "lowest_plasma_frequency_eV": 4.33, "highest_plasma_frequency_eV": 4.58, "resistivity_times_mean_free_path_along_best_axis_1e-16_ohm_m2": 10.9, "resistivity_times_mean_free_path_along_worst_axis_1e-16_ohm_m2": 12.0}, "structure": {"cell": {"a": 4.52, "b": 13.543, "c": 6.485}, "sites": [["Sc", "4k", 0, 0, 0.268], ["Sc", "8n", 0, 0.3265, 0.2575], ["Mg", "2b", 0.5, 0, 0], ["Ni", "2c", 0.5, 0, 0.5], ["Ni", "4i", 0, 0.1615, 0], ["Ni", "4j", 0, 0.1671, 0.5]], "relaxed_in": "r²SCAN", "starting_structure": "a calculated one from the Alexandria database"}, "ground_state": {"method": "r²SCAN", "program": "dft", "energy_above_hull_meV_per_atom": 53, "magnetic_order": "none"}, "notes_on_the_results": {"notes": ["The plasma frequency is 4.58 eV along a, 4.38 along c and 4.33 along b, with a root mean square of 4.43. On their own k-mesh, these sums have 0.66 states per eV and atom at the Fermi level.", "The resistivity times λ is 10.9 × 10⁻¹⁶ Ω m² along a, 11.2 along c and 12.0 along b, with a harmonic mean of 11.3."]}, "run_times": {"this_property": ["r²SCAN single point with band energies, 8 runs (12 atoms, 216 k-points): from 9 s (bands at 80 k-points) to 28 s (bands at 611 k-points) on 16 vCPUs (AMD EPYC), summing to 2.3 min.", "BoltzTraP2, band interpolation and Boltzmann transport, 4 runs (12 atoms, 8 bands): from 4 s (80 irreducible k-points) to 9 s (1,222 irreducible k-points) on 4 vCPUs (AMD EPYC), summing to 23 s.", "Together these used 38 vCPU-minutes."]}}